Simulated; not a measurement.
{"material": "amorphous Zr₆₀Ta₃₄Si₆", "nominal_atomic_percent": {"Si": 6.0, "Ta": 34.0, "Zr": 60.0}, "how_its_cells_were_made": "The learned potential PET-MAD-S 1.6 cooled 6 melts of about 100 atoms (starting temperature 2500 to 2900 K) at 28 to 32 K/ps, with its pressure corrected to DFT's, to 45% of their starting temperature, and then to 300 K in a few ps. VASP, in r²SCAN at one k-point, without spin, then relaxed each glass's atoms and volume at 0 K. So fast a quench leaves more disorder than a real glass has, and the composition may really crystallise or unmix.", "cells": 6, "density": {"method": "The volume that VASP's r²SCAN gave after the learned potential's quench.", "known_error": "Against 31 measured amorphous metals it was 3% high on average, and its root-mean-square error in a change was 9%.", "g_per_cm3": 9.3}, "resistivity": {"method": "Calculated by the Kubo–Greenwood formula, in r²SCAN without spin, by our plane-wave PAW DFT code, at 500 eV on a shifted 3×3×3 mesh. The formula's delta function is broadened to a half-width of 0.1 eV at 1/e of its height. The cells' conductivities are averaged over the axes and then over the cells. The structure is VASP's relaxed one, with no thermal motion, so the temperature enters only by the Fermi function. Spin–orbit coupling, localisation beyond the cell, and a real sample's impurities, voids and surfaces are left out.", "known_error": "It narrowly missed our bar on 93 measured amorphous metals with under 40% of Mn, Fe and Co. It was about 10% low on average, and the root-mean-square error of the logarithm was 26% (32% among films), against 53% for one constant. By a split made afterwards, the 71 that are based on transition metals give 21% against 28%, with 83% of clearly different pairs in the right order, where our bar is 85%. All ten that measure over 300 µΩ cm came out at 0.4 to 0.7 of that. Only one of the 93 held nitrogen, and none was a boride or phosphide of an early transition metal.", "numerical_tests": "In tests on other cells, a 4×4×4 mesh moved seven resistivities by −2 to +7%. In PBEsol, 200 atoms moved three glasses' by about 1%, and raised a better conductor's by 19%. Our own sum on VASP's matrix elements agreed within 3% in three cells, in r²SCAN and PBEsol.", "cautions": ["Some of these results are doubtful; see the notes after them."], "at_300_k_microohm_cm": 153.0, "its_standard_error_over_the_cells": 3.0, "by_cell_microohm_cm": {"1": 152.0, "2": 140.0, "3": 153.0, "4": 152.0, "5": 155.0, "6": 166.0}, "at_other_broadenings_microohm_cm": {"0.05 eV": 160.0, "0.2 eV": 147.0, "0.4 eV": 141.0}, "notes_on_the_results": {"cautions": ["In cells 1, 3, 4 and 6, the program found no broadening at which the conductivity is level at 300 K.", "Among the checked alloys that were calculated at 100 to 200 µΩ cm, one constant did as well as this method (22%), so a small difference from another such alloy may not be real."]}}, "thermal_conductivity": {"method": "The electrons' part is from the same Kubo–Greenwood sums, in r²SCAN without spin, by our plane-wave PAW DFT code. The vibrations' part is by the harmonic theory of Allen and Feldman, in r²SCAN without spin, by our plane-wave PAW DFT code. That relaxed the atoms of cells 1 and 2 again, and found the force constants by perturbation theory, at 500 eV and Γ with the levels smeared by 0.2 eV. They were interpolated to 4×4×4 wavevectors, and the theory's delta function was given a standard deviation of 0.43 to 0.44 meV. The structure is frozen at every temperature. Anharmonicity and the long free paths of sound waves are left out.", "known_error": "It failed our check on 17 totals from laboratories, with a root-mean-square error of the logarithm of 44%, against 42% for a guess from one resistivity for all. Without one paper's three Fe–Sn films, whose values are indirect, those are 27 and 39%. By a split made afterwards, the seven non-magnetic ones, all bulk glasses of Zr or Pd, give 9 and 15%, but are too few to judge by. The electrons' part has the resistivity's error. In five non-magnetic glasses the vibrations' part was 0.4 to 0.8 of what the measured total leaves after the Wiedemann–Franz law. Only room temperature was compared.", "total_at_300_k_w_per_m_k": 5.36, "electrons_part_at_300_k_w_per_m_k": 4.86, "their_lorenz_number_v2_per_k2": 2.47e-08, "vibrations_part_at_300_k_w_per_m_k": 0.5, "total_by_temperature_w_per_m_k": {"100 K": 2.02, "150 K": 2.87, "200 K": 3.7, "250 K": 4.53, "300 K": 5.36, "400 K": 7.03, "500 K": 8.73, "600 K": 10.4}}, "thermopower": {"method": "The same Kubo–Greenwood sums, in r²SCAN without spin, by our plane-wave PAW DFT code.", "known_error": "It isn't converged in the mesh or the broadening, and halving or doubling that flipped its sign in about a third of 270 alloys. In three papers' nine glasses, eight of them based on Ca or Ga, its sign was right, and its root-mean-square error was 4 µV/K, against 6 for guessing zero. It didn't follow their changes with composition.", "at_300_k_microvolt_per_k": 4.0, "its_standard_error_over_the_cells": 1.0, "at_other_broadenings_microvolt_per_k": {"0.05 eV": 6.1, "0.2 eV": 2.7}}, "density_of_states": {"method": "Our sums over the same levels, in r²SCAN without spin, by our plane-wave PAW DFT code, each broadened by exp(−x²/s²) with s = 0.15 eV, and counting both spins.", "known_error": "It wasn't checked against measurements. A measured Sommerfeld coefficient is larger than the bare one, by the electrons' coupling to vibrations and spins.", "at_the_fermi_level_per_ev_and_atom": 1.0, "bare_sommerfeld_coefficient_mj_per_k2_and_mole_of_atoms": 2.4, "by_depth_below_the_fermi_level_per_ev_and_atom": {"0.5 eV": 1.25, "1 eV": 1.32, "1.5 eV": 1.2, "2 eV": 0.97, "2.5 eV": 0.87, "3 eV": 0.79, "3.5 eV": 0.52, "4 eV": 0.37, "4.5 eV": 0.24, "5 eV": 0.16, "5.5 eV": 0.12, "6 eV": 0.06, "6.5 eV": 0.02, "7 eV": 0.0, "7.5 eV": 0.0, "8 eV": 0.04}}, "thermodynamics": {"method": "Our harmonic sums over the modes of cells 1 and 2, in r²SCAN without spin, by our plane-wave PAW DFT code, at constant volume and with no part for electrons or spins.", "known_error": "They weren't checked against measurements. They leave out anharmonicity, expansion, the glass transition and the configurational entropy.", "heat_capacity_j_per_g_k": {"100 K": 0.153, "150 K": 0.18, "200 K": 0.193, "250 K": 0.199, "300 K": 0.203, "400 K": 0.206, "500 K": 0.208, "600 K": 0.209}, "vibrational_entropy_at_300_k_j_per_k_and_mole_of_atoms": 39.3, "zero_point_energy_mev_per_atom": 25.5}, "run_times": ["r²SCAN ground state and Kubo–Greenwood sums in our DFT code, 6 runs (100 atoms): 387 to 413 s each on 16 vCPUs (AMD EPYC).", "r²SCAN relaxation, perturbation theory and Allen–Feldman sums in our DFT code, 2 runs (100 atoms): 3,336 to 3,473 s each on 16 vCPUs (AMD EPYC)."]}